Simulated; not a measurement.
{"formula": "AgCdAlTe3", "space_group": "Cm", "property": "point defect", "of": {"defect": "interstitial H"}, "method": {"name": "HSE06 supercell at one k-point, with the atoms held where r²SCAN+rVV10 left them after a search in PBEsol, and corrected for its size", "program": "VASP 6.6.1, with our DFT code for the band gap and the permittivities, and pydefect 0.10.1 for the correction", "known_error": "Hydrogen's levels were 0.09 eV from measured ones on average in eight semiconductors."}, "notes": ["Charges from +1 to −1 were calculated, in a supercell of 48 atoms whose images lie 10.9 Å apart. There, at one mean-value k-point, away from Γ, VASP relaxed twelve defect structures with PBEsol, and then, with r²SCAN+rVV10, the best at each charge that the defect held. A relaxation stops, often at its first step in the second functional, once it is predicted to gain under 4 meV more in the first or 8 meV in the second, and that gain is counted. One that runs out of steps may have up to 50 meV left. The size correction (after Kumagai and Oba) uses a static permittivity of 9.8 to 10.3 by axis.", "Only its likeliest places were calculated, so a lower one may have been missed. Only the nearest neighbours are listed, so longer bonds may be left out.", "The remaining notes are on the crystal's structure and ground state.", "r²SCAN+rVV10 puts Cu's and Ag's filled d levels too high, so such a compound's gap is typically 0.6 to 1.1 eV too narrow, and can close."], "values": {"host_band_gap_eV": 1.32, "stable_charges": [1, -1], "transition_levels": [{"charges": "+1/-1", "above_valence_band_eV": 0.53, "below_conduction_band_eV": 0.8}]}, "structure": {"cell": {"a": 14.828, "b": 4.427, "c": 6.434, "beta": 115.74}, "sites": [["Ag", "2a", 0, 0, 0], ["Cd", "2a", 0.3283, 0, 0.3257], ["Al", "2a", 0.6595, 0, 0.6421], ["Te", "2a", 0.1602, 0, 0.8833], ["Te", "2a", 0.5014, 0, 0.2558], ["Te", "2a", 0.8242, 0, 0.5899]], "relaxed_in": "r²SCAN+rVV10", "starting_structure": "a calculated one, made by putting other elements into a structure from the Materials Project or the Crystallography Open Database and relaxing it with the learned potential PET-OMat"}, "ground_state": {"method": "r²SCAN+rVV10", "program": "our DFT code", "energy_above_hull_meV_per_atom": 20, "magnetic_order": "none"}, "notes_on_the_results": {"notes": ["VASP then ran HSE06 on three of the defect's structures and on the perfect cell, with the atoms held. Those are the states that were stable in r²SCAN or might become so, and the hybrid hasn't tested any other charge. The valence-band top is the perfect cell's highest level, moved by r²SCAN's step from its k-point to the true top, and the gap of 1.3 eV is HSE06's by our DFT code. These values leave out spin–orbit coupling, which narrows the ground state's gap by 0.07 eV.", "As the Fermi level rises through the gap, the defect's charge goes from +1 to −1. (+1/−1) lies 0.53 eV above the valence-band top and 0.80 eV below the conduction-band bottom. It takes more than one electron at once (negative U), and there the charge 0 lies 0.44 eV higher by a hydrogen-like estimate.", "Counting from the valence-band top, the study from r²SCAN+rVV10's energies, in the same gap, has (+1/−1) at 0.43 eV.", "At a charge of +1, it has 1 Te at 1.75 Å and 1 Ag at 1.95 Å. At a charge of −1, it has 2 Al at 1.69 to 1.74 Å, and 2 Al atoms have moved 0.7 to 0.8 Å towards it."]}, "run_times": {"this_property": ["Our DFT code, r²SCAN single point, 2 runs (6 atoms): 5 s (48 k-points) and 29 s (192 k-points) on 4 vCPUs.", "Our DFT code, r²SCAN single point with band energies (6 atoms, 135 k-points, bands at 164 k-points): 17 s on 16 vCPUs (Intel Xeon).", "Our DFT code, r²SCAN single point with band energies (6 atoms, 135 k-points, bands at 21 k-points): 22 s on 4 vCPUs (Intel Xeon Platinum 8488C).", "Our DFT code, HSE06 single point with band energies (6 atoms, 72 k-points, bands at 2 k-points): 77 s on 16 vCPUs (AMD EPYC).", "Our DFT code, HSE06 single point (6 atoms, 72 k-points): 59 s on 16 vCPUs (AMD EPYC).", "Our DFT code, r²SCAN single point with band energies (6 atoms, 135 k-points, bands at 4 k-points): 14 s on 4 vCPUs (AMD EPYC).", "Our DFT code, r²SCAN DFPT Γ-point phonons, permittivity and Born charges with their ground state (6 atoms, 135 k-points, further k-points of its own for the field's response): 66 s on 16 vCPUs (AMD EPYC).", "pydefect, finite-size charge corrections, 20 runs: 1 to 5 s each on 4 vCPUs, summing to 53 s.", "Its runs, timed or not, include those on the perfect crystal, and the semilocal search for the defect's structures."]}}